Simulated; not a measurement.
{"formula": "BaTiPoO6", "space_group": "P-31c", "property": "relaxed structure and formation energy", "method": {"name": "r²SCAN", "program": "our DFT code", "known_error": "On oxides and halides in our tests, it missed measured formation enthalpies by 0.07 eV per atom and volumes by 1% on average."}, "notes": ["A learned potential took the relaxation's first steps, and DFT finished it. No distortion of lower symmetry was looked for, except any that an order of spins or orbitals brings, so the crystal may be unstable against one.", "The values with spin–orbit coupling rest on a further run, with no atom moved. All the others leave it out. In our tests on six compounds, our DFT code and VASP differed by 0.01 eV per atom on average in the coupling's effect on the formation energy.", "The hull is built from a list of measured and predicted phases of these elements, in the same method. Most of those were relaxed by a learned potential and then loosely by DFT, which in a few left the potential's cell as it was.", "In our tests the cohesive energies of 22 transition metals missed by 0.4 eV per atom on average, and a compound carries its elements' errors in proportion.", "Without spin–orbit coupling, which lowers free atoms of Tl, Pb, Bi and Po, the cohesive energy is too high.", "The density takes Po's mass number as 209.", "Our list of phases has no other structure of this formula, so none was compared.", "Nearly all the compounds of Po from which the hull is built are copies of like elements' compounds, so a missing competing phase is likelier than usual.", "Polonium has no stable isotope, so this crystal is radioactive."], "caution": "Some of these results are doubtful; see the notes after them.", "values": {"formation_energy_eV_per_atom": -2.203, "energy_above_hull_meV_per_atom": 57, "cohesive_energy_eV_per_atom": 5.08, "band_gap_eV": 1.81, "gap_is_direct": false, "least_direct_gap_eV": 1.83, "density_g_per_cm3": 5.66, "volume_Å3_per_atom": 15.97, "magnetic_order": "none", "formation_energy_with_spin_orbit_eV_per_atom": -2.123, "band_gap_with_spin_orbit_eV": 1.84, "least_direct_gap_with_spin_orbit_eV": 1.85, "dimensions_of_bonding": 3, "is_polar": false, "nearest_neighbours_Å": {"Ti–O": 1.97, "Po–O": 2.05, "Ba–O": 2.73}, "neighbours": {"Ba": "6 O at 2.73 Å [BaO₆ octahedron, angles 84 to 96°]", "Ti": "6 O at 1.97 Å [TiO₆ octahedron, angles 81 to 101°]", "Po": "6 O at 2.05 Å [PoO₆ octahedron, angles 77 to 101°]", "O": "1 Ti at 1.97 Å, 1 Po at 2.05 Å (Ti–O–Po 101°) and 1 Ba at 2.73 Å"}, "shortest_distances_of_other_pairs_Å": {"Ti–Po": 3.11}, "lowest_mixture_of_other_formulas": [{"formula": "BaTiO3", "space_group": "R3m", "share_of_atoms": 0.556, "formation_energy_eV_per_atom": -3.408, "structure_is_from": "the Materials Project"}, {"formula": "PoO2", "space_group": "Pbca", "share_of_atoms": 0.333, "formation_energy_eV_per_atom": -1.09, "structure_is_by_analogy": true}, {"formula": "O2", "space_group": "C2/m", "share_of_atoms": 0.111, "formation_energy_eV_per_atom": -0.028, "structure_is_from": "the Materials Project"}], "energy_above_that_mixture_meV_per_atom": 57}, "structure": {"cell": {"a": 5.38, "c": 11.47}, "sites": [["Ba", "2b", 0, 0, 0], ["Ti", "2c", "1/3", "2/3", 0.25], ["Po", "2d", "2/3", "1/3", 0.25], ["O", "12i", 0.0101, 0.3964, 0.151]], "relaxed_in": "r²SCAN", "before_relaxation": {"source": "a guess, made by putting other elements into another crystal's structure, with its cell estimated from like compounds, by learned potentials and a fit to DFT's volumes", "space_group": "P-31c", "cell": {"a": 5.374, "c": 11.573}, "sites": [["Ba", "2b", 0, 0, 0], ["Ti", "2c", "1/3", "2/3", 0.25], ["Po", "2d", "2/3", "1/3", 0.25], ["O", "12i", 0.0117, 0.3968, 0.1521]]}}, "notes_on_the_results": {"notes": ["Through its 6 O, Ba shares corners with 6 Ti and 6 Po. Through its 6 O, Ti shares edges with 3 Po, and corners with 6 Ba. Through its 6 O, Po shares edges with 3 Ti, and corners with 6 Ba.", "The formation energy is relative to bcc Ba, ω-Ti (lower in r²SCAN than its usual form), simple cubic Po and O₂ molecules.", "The PoO₂ in the mixture lies 73 meV per atom below a measured form, which is in space group Fm-3m (COD 1534201).", "The relaxed crystal is itself among the listed phases, one built by analogy with a form of BaTiTeO₆.", "No moments survive from a start with parallel spins.", "The band gap is indirect, from M to Γ. The least direct gap lies at Γ.", "Spin–orbit coupling narrows the gap in r²SCAN little, if at all. In our tests on such compounds of Pb, Bi or Po, that gap was typically 20 to 30% narrower than HSE06's, which may itself be too wide."]}, "run_times": {"relaxation_and_ground_state": ["The learned potential PET-MAD, first guess at the structure, which DFT may not use (18 atoms): 9 s on 4 vCPUs (Intel Xeon).", "Our DFT code, r²SCAN single point, 3 runs (18 atoms): from 9 s (32 k-points) to 54 s (48 k-points, spin-polarised) on 4 vCPUs, summing to 74 s.", "Our DFT code, r²SCAN relaxation (18 atoms, 48 k-points, 5 steps): 61 s on 4 vCPUs (Intel Xeon).", "Our DFT code, r²SCAN single point with band energies, 2 runs (18 atoms, 48 k-points): 14 s (bands at 9 k-points) and 23 s (bands at 36 k-points) on 4 vCPUs (Intel Xeon).", "Our DFT code, r²SCAN+SOC single point with band energies (18 atoms, 32 k-points, bands at 7 k-points): 59 s on 16 vCPUs (Intel Xeon).", "Together these used 28 vCPU-minutes."]}}